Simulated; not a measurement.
{"formula": "CsPO2Cl2", "space_group": "Pnma", "property": "relaxed structure and formation energy", "method": {"name": "r²SCAN", "program": "dft", "known_error": "On oxides and halides in our tests, it missed measured formation enthalpies by 0.07 eV per atom and volumes by 1% on average. Its competing phases and elements may have used any of our builds. Put on one zero, their energies agreed within 0.13 meV per atom in nine of ten, but about one magnetic run in fifty ended in another state."}, "notes": ["A learned potential took the relaxation's first steps, and DFT finished it. No distortion of lower symmetry was looked for, except any that an order of spins or orbitals brings, so the crystal may be unstable against one.", "The hull is built from a list of measured and predicted phases of these elements, in the same method. Most of those were relaxed by a learned potential and then loosely by DFT, which in a few left the potential's cell as it was.", "A label such as Cl1 counts that element's sites, in the structure's order.", "The formation energy is relative to bcc Cs, black P (measured enthalpies usually start from red P or else from white P, which lies higher), O₂ molecules and Cl₂ molecules.", "Our list of phases has no other structure of this formula, so none was compared.", "The gap in r²SCAN is typically 20 to 30% too narrow, by our tests."], "structure": {"cell": {"a": 9.937, "b": 6.622, "c": 8.695}, "sites": [["Cs", "4c", 0.1309, 0.25, 0.1695], ["P", "4c", 0.1026, 0.25, 0.7208], ["O", "8d", 0.1056, 0.0534, 0.8013], ["Cl", "4c", 0.2559, 0.25, 0.5594], ["Cl", "4c", 0.4384, 0.25, 0.9263]], "relaxed_in": "r²SCAN", "before_relaxation": {"source": "a guess, made by putting other elements into another crystal's structure, and relaxing or resizing it with learned potentials", "space_group": "Pnma", "cell": {"a": 10.011, "b": 6.644, "c": 8.751}, "sites": [["Cs", "4c", 0.129, 0.25, 0.1719], ["P", "4c", 0.1046, 0.25, 0.729], ["O", "8d", 0.1084, 0.0537, 0.809], ["Cl", "4c", 0.2553, 0.25, 0.5661], ["Cl", "4c", 0.4408, 0.25, 0.9168]]}}, "values": {"formation_energy_eV_per_atom": -1.92, "energy_above_hull_meV_per_atom": 0, "cohesive_energy_eV_per_atom": 3.98, "band_gap_eV": 5.26, "gap_is_direct": false, "least_direct_gap_eV": 5.28, "density_g_per_cm3": 3.1, "volume_Å3_per_atom": 23.84, "magnetic_order": "none", "dimensions_of_bonding": 3, "is_polar": false, "nearest_neighbours_Å": {"P–O": 1.48, "P–Cl": 2.07, "Cs–O": 3.1}, "neighbours": {"Cs": "6 O (2 at 3.10, 2 at 3.47 and 2 at 3.49 Å) and 7 Cl at 3.61 to 4.05 Å [1 more Cl at 4.22 Å]", "P": "2 O at 1.48 Å (123° apart) and 2 Cl at 2.07 Å", "O": "1 P at 1.48 Å and 3 Cs (1 at 3.10, 1 at 3.47 and 1 at 3.49 Å)", "Cl1": "1 P at 2.07 Å and 3 Cs (1 at 3.61 and 2 at 3.63 Å)", "Cl2": "1 P at 2.07 Å and 4 Cs (1 at 3.72, 1 at 4.00 and 2 at 4.05 Å)"}, "shortest_distances_of_other_pairs_Å": {"Cs–P": 3.91}, "lowest_mixture_of_other_formulas": [{"formula": "Cs2P4O11", "space_group": "P1", "share_of_atoms": 0.405, "formation_energy_eV_per_atom": -2.325, "structure_is_from": "our own calculations"}, {"formula": "POCl3", "space_group": "Pnma", "share_of_atoms": 0.357, "formation_energy_eV_per_atom": -1.223}, {"formula": "CsCl", "space_group": "Pm-3m", "share_of_atoms": 0.238, "formation_energy_eV_per_atom": -2.248, "structure_is_from": "the Materials Project"}], "energy_above_that_mixture_meV_per_atom": -6}, "notes_on_the_results": {"notes": ["The relaxed crystal is itself among the listed phases, one built by analogy with a form of CsPO₂F₂.", "No moments survive from a start with parallel spins.", "The band gap is indirect, from a point near k = (0.39, 0, 0) to Γ. At their nearest, the two edges' k-points lie 0.25 Å⁻¹ apart. The least direct gap lies at Γ. Here k is in the reciprocal axes of the conventional cell."]}, "run_times": {"relaxation_and_ground_state": ["The learned potential PET-MAD, first guess at the structure, which DFT may not use (24 atoms): 14 s on 4 vCPUs (AMD EPYC).", "r²SCAN single point (24 atoms, 24 k-points, spin-polarised): 44 s on 4 vCPUs (Intel Xeon).", "r²SCAN single point (24 atoms, 72 k-points): 8 s on 16 vCPUs (AMD EPYC).", "r²SCAN relaxation (24 atoms, 24 k-points, 5 steps): 11 s on 16 vCPUs (AMD EPYC).", "r²SCAN single point with band energies, 2 runs (24 atoms, 24 k-points): 9 s (bands at 20 k-points) and 17 s (bands at 58 k-points) on 16 vCPUs (AMD EPYC).", "Together these used 16 vCPU-minutes."]}}